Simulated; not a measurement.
{"material": "amorphous Ti₂₉W₂₇Nb₂₄La₂₀ oxide", "family": "optical oxide films and glasses", "design": {"base": "La", "second": "W", "second_percent": 27, "third": "Nb", "third_percent": 24, "fourth": "Ti", "fourth_percent": 29}, "nominal_atomic_percent": {"La": 6.08, "Nb": 7.29, "O": 69.6, "Ti": 8.81, "W": 8.21}, "method": "The learned potential PET-MAD-S 1.6 cooled 6 melts of about 101 atoms (starting temperature 2600 to 4000 K) at 57 to 88 K/ps, with its pressure corrected to DFT's, to 45% of their starting temperature, and then to 300 K in a few ps. r²SCAN+rVV10 then relaxed each glass's atoms and volume at 0 K. Springs kept the hot anions from pairing. So fast a quench leaves more disorder than a real glass has, and the composition may really crystallise or unmix. VASP then calculated the cells in r²SCAN+rVV10 at one k-point, without spin. A cell counts as relaxed if no force is over 0.15 eV/Å. A learned potential proposes how the ions follow a strain or a field, and directions in which it slides are pinned. That can leave one cell's modulus a fifth too high. The moduli are Voigt's averages, an upper bound. Neighbours are counted within 1.32 times the cation's usual distance to its three nearest anions, and their means are over the cations. The mean bond length averages each kind of bond's median. The formation energy is from the elements' crystals and molecules, whose runs had their own cutoff and k-meshes, with no correction. The electrons' responses are plain r²SCAN's. The spectrum is of independent electrons on a finer mesh, with the empty bands raised by HSE06's shift. Tauc's line is fitted where α is 30,000 to 200,000 per cm, and no gap is given where it ends well below the cells' lowest transitions. The index is at 633 nm, from ε∞ in a finite field, with that spectrum's dispersion.", "check_against_measurements": {"summary": "Against measurements on dense films and bulk glasses of oxides and oxynitrides, this method's mean error, and its root-mean-square error in a change, were: density 1% low and 5% (45 cases); Young's modulus 18% low and 21% (29 cases); index 1% high and 3% (34 cases); dielectric constant κ 3% low and 37% (76 cases); Tauc gap 13% low and 23% (31 cases, and 1 with no value). Over amorphous materials of all sorts, they were 1% high and 2% for 50 bond lengths, and 1% high and 13% for 53 coordination numbers. No formation energy or thermal conductivity was compared.", "properties": {"density": {"bar": "met", "least_change_taken_as_resolved": "12%"}, "Young's modulus": {"bar": "missed, with an error in a change of 21% (23% among films), against a bar of 11% and 64% for predicting no change", "least_change_taken_as_resolved": "26%"}, "refractive index": {"bar": "missed, with an error in a change of 4.1% among films, against a bar of 3.5% and 19% for predicting no change", "least_change_taken_as_resolved": "7%"}, "dielectric constant κ": {"bar": "missed, with an error in a change of 37% (45% among films), against a bar of 15% and 90% for predicting no change", "least_change_taken_as_resolved": "57%"}, "Tauc gap": {"bar": "missed, with an error in a change of 23%, against a bar of 9% and 39% for predicting no change", "least_change_taken_as_resolved": "26%"}, "mean bond length": {"bar": "missed, with an error in a change of 2.7% among films, against a bar of 2% and 22% for predicting no change", "least_change_taken_as_resolved": "4%"}, "mean coordination number": {"bar": "missed, with an error in a change of 13% (15% among films), against a bar of 10% and 69% for predicting no change", "least_change_taken_as_resolved": "17%"}}}, "density_g_per_cm3": {"mean": 5.33, "standard_error": 0.047, "cells": 6}, "youngs_modulus_gpa": {"mean": 71.813, "standard_error": 3.813, "cells": 6}, "refractive_index": {"mean": 2.103, "standard_error": 0.013, "cells": 4}, "static_dielectric_constant": {"mean": 18.712, "standard_error": 0.73, "cells": 4}, "tauc_gap_ev": {"mean": 4.198, "standard_error": 0.027, "cells": 4}, "mean_coordination": {"mean": 5.816, "standard_error": 0.085, "cells": 6}, "mean_bond_length_angstrom": {"mean": 2.071, "standard_error": 0.01, "cells": 6}, "formation_energy_ev_per_atom": {"mean": -2.972, "standard_error": 0.015, "cells": 6}, "reuss_lower_bound_on_youngs_modulus_gpa": 62.692, "neighbours": {"La": {"O": {"number": 7.703, "median_distance_angstrom": 2.513}}, "Nb": {"O": {"number": 5.644, "median_distance_angstrom": 1.974}}, "O": {"La": {"number": 0.674, "median_distance_angstrom": 2.513}, "Nb": {"number": 0.6, "median_distance_angstrom": 1.974}, "Ti": {"number": 0.69, "median_distance_angstrom": 1.926}, "W": {"number": 0.579, "median_distance_angstrom": 1.83}}, "Ti": {"O": {"number": 5.407, "median_distance_angstrom": 1.926}}, "W": {"O": {"number": 5.0, "median_distance_angstrom": 1.83}}}, "spectrum": {"note": "Near and below the gap it includes the defect states that so fast a quench leaves.", "photon_energy_ev": [3.2, 3.7, 4.2, 4.7, 5.2, 5.7, 6.2, 6.7, 7.2], "epsilon_2": [0.0, 0.0, 0.033, 0.747, 2.543, 4.221, 5.179, 5.435, 5.118]}, "notes_on_the_results": {"remarks": ["Cell 2's response to a field is kept, but is doubtful. ", "Cell 3's response to a field is kept, but is doubtful. ", "HSE06's highest filled and lowest empty levels at Γ, which may be a defect's, lie 4.09, 4.18, 4.29, 4.33 eV apart in the cells. It puts the six levels on each side of the gap 1.11 eV further apart, on average, than r²SCAN does.", "Tauc's line is fitted to the cells' mean r²SCAN spectrum of independent electrons, raised by that much, where α is 30,000 to 200,000 cm⁻¹. α first reaches 10,000 cm⁻¹ at 4.40 eV and 100,000 cm⁻¹ at 4.85 eV.", "The cells' own indices are 2.074, 2.132, 2.116, 2.091, and those cells' mean density is 5.299 g/cm³."]}, "run_times": ["melt and quench on the learned potential PET-MAD-S 1.6 (with VASP's single points, to correct its pressure), 6 runs (100 to 102 atoms): 7,732 to 8,349 s each on 4 vCPUs (AMD EPYC).", "r²SCAN+rVV10 relaxation in VASP, 6 runs (100 to 102 atoms): 1,163 to 3,963 s each on 16 vCPUs (AMD EPYC).", "r²SCAN response to a field in VASP, 4 runs (100 to 102 atoms): 2,377 to 7,745 s each on 16 vCPUs (AMD EPYC, Intel Xeon).", "r²SCAN+rVV10 force constants in VASP, 4 runs (100 to 102 atoms): 805 to 1,276 s each on 16 vCPUs (AMD EPYC, Intel Xeon).", "r²SCAN+rVV10 elastic constants in VASP, 6 runs (100 to 102 atoms): 1,255 to 8,012 s each on 16 vCPUs (AMD EPYC, Intel Xeon).", "HSE06 levels in VASP, 4 runs (100 to 102 atoms): 453 to 615 s each on 16 vCPUs (AMD EPYC).", "r²SCAN optical spectrum in VASP, 4 runs (100 to 102 atoms): 1,303 to 3,358 s each on 16 vCPUs (AMD EPYC).", "a step, with no result, 2 runs: 5,804 to 8,405 s each on 16 vCPUs (AMD EPYC, Intel Xeon)."]}